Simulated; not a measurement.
{"formula": "SrPd4F12", "space_group": "Im-3", "property": "magnetic moments under pressure", "method": {"name": "r²SCAN, from cells of slightly less and more volume with the shape and atoms relaxed, at 0 K", "program": "dft", "known_error": "In our tests of r²SCAN on three strongly magnetic metals, the net moment's fall with pressure was within 12% of the measured one in two of them, but three times too small in YFe₂, and in 29 crystals whose d ln m/d ln V was 1 or more, another meta-GGA found no magnetic order in half, and typically differed by a factor of two in the rest."}, "notes": ["The remaining notes are on the crystal's structure and ground state.", "Without a U, r²SCAN can turn an insulating oxide or halide with moments into a metal.", "r²SCAN can give a metal moments that are too large, or that the real one lacks, and can choose the wrong order."], "caution": "Some of these results are doubtful; see the notes after them.", "values": {"hydrostatic_bulk_modulus_GPa": 36.9}, "structure": {"cell": {"a": 8.073}, "sites": [["Sr", "2a", 0, 0, 0], ["Pd", "8c", 0.25, 0.25, 0.25], ["F", "24g", 0, 0.1927, 0.2678]], "relaxed_in": "r²SCAN", "starting_structure": "a calculated one from the Alexandria database"}, "ground_state": {"method": "r²SCAN", "program": "dft", "energy_above_hull_meV_per_atom": 55, "magnetic_order": "antiferromagnetic"}, "notes_on_the_results": {"notes": ["With 2% less and more volume (steps of 0.02 in ln V), and the shape and atoms relaxed, in the same magnetic order, the pressure changes by +0.75 and −0.72 GPa, which is a bulk modulus of 36.9 GPa.", "The integral of the spin density's size, which is 0.27 μB per atom, changes by +0.69% when squeezed and by −0.70% when stretched, so d ln m/d ln V is −0.35.", "Its elastic constants didn't settle whether the structure is mechanically stable, and these results are for it with its symmetry kept.", "The remaining notes are on the crystal's structure and ground state.", "In its magnetic order, a distortion strains the crystal by up to 2.8% and shifts atoms by up to 0.08 Å, which is averaged out in the structure that is given."]}, "run_times": {"this_property": ["r²SCAN relaxation in a fixed cell, 8 runs (17 atoms, 7×7×7 k-mesh, spin-polarised): from 60 s (2 steps) to 94 s (4 steps) on 16 vCPUs (AMD EPYC), summing to 9.4 min."]}}